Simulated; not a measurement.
{"what": "Modifying a surface, as before an etch: N replaced by 3 F, on bare AlN(10-10)", "coverage": "4 exchanges in the cell, which is 4.3 per nm², or 2/3 for each (1×1) cell of the unreconstructed face", "series": "The coverage changes, through 1, 2, 3, 4 and 6 in the cell.", "method": "Plane-wave PAW DFT in our DFT code, with a smooth cutoff centred on 570 eV, a Γ-centred 2×2 mesh, a dipole correction, and Gaussian smearing of 0.02 eV, extrapolated to zero. Slabs and gases were relaxed in r²SCAN+rVV10. RPBE, rev-vdW-DF2 and HSE06 are single points on the r²SCAN+rVV10 structures and lattice, and of those only rev-vdW-DF2 has dispersion. The cell keeps the untreated lattice, so a modified layer can be strained. Energies have no zero-point, thermal or spin–orbit terms, and none is a barrier. Each slab's energy had a search for lower electronic states, spin-polarised ones included (a lighter one in HSE06). Each gas is the lowest of a few shapes, in each functional's own lowest spin, which needn't be the measured ground state.", "starting_surface": "Al₄₈N₄₈, over 92.6 Å². The slab was cut from the bulk crystal, with 4 bilayers and a bare, relaxed back. The lowest 2 are held.", "search": "Basin hopping with short anneals, on the learned potentials PET-MAD-XS and PET-MAD-S (1.6), which have no spin, tried 11,930 structures, with the added atoms on the surface, in its bonds and beneath it. From the lowest, 400 more were tried on another learned potential. The lowest structures on like materials, at a neighbouring coverage (after a further search) and with other added elements were also tried here, first on a learned potential. The structure shown was missed by this coverage's own search, and made from the lowest with another element in the added one's place. The surface's own atoms could move, but none was added or lost beyond the exchange, which fixes only the net composition. A structure didn't count if a molecule had come off, if two like added atoms had bonded, if one lay among the held atoms, or if it stood over 6 Å above the starting top. DFT calculated 20 of them and relaxed 10, with PET-MAD-S choosing the optimiser's steps. The lowest in this cell needn't be the real surface's form, nor one that it can reach.", "known_errors": "This surface's values haven't been checked against measurements. On elemental metals, r²SCAN+rVV10 overbound 14 measured adatoms by a mean 12% of their bonds (0.41 eV), and RPBE erred by 5%. Against nine measured enthalpies of reactions among main-group gases, the bare electronic energies were off by a mean 2% (0.16 eV) in r²SCAN+rVV10, 8% in RPBE, 5% in rev-vdW-DF2 and 2% in HSE06. Against four of tungsten's fluorides, which also lack spin–orbit coupling, r²SCAN+rVV10 overbound by a mean 7% (0.9 eV). Removal energies haven't been checked against measurements, and aren't etch rates. They can jump by several eV between coverages, with how well the hole heals. Of about 1,600 whose remaining atoms another calculation also reached, a fifth were over 10% lower with the rest in its lowest known form. RPBE's removal energies can be far below the others'. In one test each on Si, TiN and HfO₂, relaxing the slabs in RPBE at its own volume raised them by 1, 5 and 19% (up to 0.65 eV), which closed under a fifth of that difference. A second search, twice as hard and from another seed, ended over 0.05 eV a cell above or below the first in 3 of 78 plain overlayers, and in 33 of 76 rebuilt layers. Those 33 differed by a median 3% of the mean reaction energy (0.04 eV), and four by over 10%. On the same structures and one k-point, VASP differed from our DFT code by a mean 0.7% in both 173 reaction energies (0.01 eV) and 100 removal energies (0.03 eV). Lower structures can still have been missed. A rebuilt layer's shift of levels depends on the structure that its search ended in, which all the methods share. In 76 such layers a second search moved it by a mean 22% (0.24 eV) in r²SCAN+rVV10, and by up to 2 eV, with a change of sign. It moved 78 plain overlayers' shifts by a mean 4%, and seven of those by 0.05 to 0.5 eV.", "lowest_structure_in_r²SCAN+rVV10": "Back bonds broken in the cell, besides those of the atoms that were exchanged: 2. Added atoms that lie beneath a neighbour: 1. Atoms other than H, N, O, S and halogens that lie over 1.2 Å from the starting places that they best match: 2 Al (up to 6.1 Å; 2 lifted by over 1.5 Å, and at most 2.2). New bonds among the surface's own atoms: 3 Al–N.", "reaction_energies_eV (negative is downhill)": [{"reaction": "N(surface) + 3 HF(g) → 3 F(surface) + NH₃(g)", "mean_from_the_starting_surface": {"r²SCAN+rVV10": -5.76, "RPBE": -4.95, "rev-vdW-DF2": -5.29, "HSE06": -5.31}, "methods_on_its_sign": "they agree", "mean_from_3_to_4_in_the_cell": {"r²SCAN+rVV10": -4.44, "RPBE": -3.72, "rev-vdW-DF2": -4.07, "HSE06": -4.07}}, {"reaction": "N(surface) + 3/2 F₂(g) → 3 F(surface) + 1/2 N₂(g)", "mean_from_the_starting_surface": {"r²SCAN+rVV10": -13.2, "RPBE": -12.25, "rev-vdW-DF2": -12.59, "HSE06": -12.92}, "methods_on_its_sign": "they agree"}], "taking_off_an_atom": {"about": "The energy to take one atom of the surface into the gas, alone or with ligands from within 5 Å. PET-MAD-S ranked up to 12 unlike atoms that have enough within that reach, mostly with only their own and the nearest others, and DFT relaxed what the easiest of those left behind. That had no further search, so each value is an upper bound on its reaction's energy in this cell. A lone atom was taken from a modified site. Bonds and moves are net changes, since a like atom can drop into the hole. Only these products were tried.", "from_this_surface": [{"leaves_as": "AlF₃(g)", "its_unpaired_electrons_in_r²SCAN+rVV10": 0, "energy_eV": {"r²SCAN+rVV10": 3.9, "RPBE": 2.66, "rev-vdW-DF2": 3.44, "HSE06": 3.31}, "methods_on_the_sign": "they agree", "bonds_cut": {"Al–N": 1, "Al–F": 1}, "its_ligands": "It had 3 of its 3 ligands already.", "atoms_tried": 9, "largest_move_of_the_rest_Å": 0.19}]}, "the_modified_layer": {"about": "All in r²SCAN+rVV10, as means over each group. For the surface's own atoms, two numbers are the values before and after the modification. Bonds are judged by distance. A back bond joins two of the starting surface's atoms, other than H and terminal groups, and counts as broken once it's 25% longer or another atom has gone into it. ICOHP (more negative for a stronger covalent bond, and not a bond energy) and the bond order ICOBI come from our DFT code's own, still provisional projection, and compare only between bonds of the same elements. Bader's charges are left out where their basins are in doubt. Löwdin's depend on the projection, and show only trends.", "added_atoms": [{"atoms": "6 F, bonded to 2 Al", "height_over_those_Å": 0.64, "Bader_charge_e": -0.92, "Löwdin_charge_e": -0.44, "F–Al": {"length_Å": 1.808, "range_Å": [1.74, 1.92], "ICOHP_eV": -5.21, "ICOBI": 0.39}}, {"atoms": "5 F, bonded to 1 Al", "height_over_those_Å": 1.14, "Bader_charge_e": -0.87, "Löwdin_charge_e": -0.52, "F–Al": {"length_Å": 1.64, "ICOHP_eV": -7.83, "ICOBI": 0.66}}, {"atoms": "1 F, bonded to 2 Al, with at least one of those over 0.6 Å above it", "height_over_those_Å": 0.35, "Bader_charge_e": -0.93, "Löwdin_charge_e": -0.44, "F–Al": {"length_Å": 1.806, "ICOHP_eV": -5.17, "ICOBI": 0.38}}], "lowest_and_highest_added_atom_over_the_starting_top_Å": [-0.94, 2.79], "mean_distance_to_the_nearest_like_added_atom_Å": {"F": 2.75}, "the_surface's_atoms": [{"atoms": "7 Al, bonded to 1 F of the added atoms", "rise_Å": 0.02, "Bader_charge_e": [2.48, 2.52], "change_of_Löwdin_charge_e": 0.1, "back_bonds_an_atom": {"before": 3.7, "kept": 3.0, "lost_in_the_exchange": 0.7}, "kept_back_bonds": {"to": "N", "length_Å": [1.868, 1.873], "ICOHP_eV": [-5.79, -5.86], "ICOBI": [0.644, 0.645]}}, {"atoms": "3 Al, bonded to 2 F of the added atoms", "rise_Å": 0.27, "Bader_charge_e": [2.43, 2.56], "change_of_Löwdin_charge_e": 0.2, "back_bonds_an_atom": {"before": 3.0, "kept": 2.0, "lost_in_the_exchange": 1.0}, "kept_back_bonds": {"to": "N", "length_Å": [1.822, 1.859], "ICOHP_eV": [-6.17, -5.81], "ICOBI": [0.728, 0.632]}}, {"atoms": "2 lifted Al, bonded to 3 F of the added atoms", "rise_Å": 2.13, "Bader_charge_e": [2.47, 2.59], "change_of_Löwdin_charge_e": 0.36, "back_bonds_an_atom": {"before": 3.5, "kept": 0.0, "broken": 1.0, "lost_in_the_exchange": 2.5, "new": {"N": 1.5}}}], "broken_back_bonds_in_the_cell": 2}, "levels_eV": {"about": "The edges are the highest filled and lowest empty levels on the mesh, from the vacuum over the top face. The whole slab's are often states of its untreated back, so the upper half's take only levels with a third or more of their weight above about the starting slab's middle, and can jump by 1 eV or more as a level crosses that share. They are a thin slab's, which may be surface states, and aren't the bulk's ionisation energy or electron affinity.", "edges": {"r²SCAN+rVV10": {"before": {"whole_slab": [-5.83, -2.68], "upper_half": [-5.83, -2.68]}, "after": {"whole_slab": [-7.77, -4.81], "upper_half": [-7.77, -3.51]}}, "HSE06": {"before": {"whole_slab": [-6.3, -2.43], "upper_half": [-6.3, -2.43]}, "after": {"whole_slab": [-8.43, -4.75], "upper_half": [-8.43, -3.4]}}}, "rise_of_the_vacuum_level_over_the_held_atoms'_potential": {"r²SCAN+rVV10": 2.25, "RPBE": 2.23, "rev-vdW-DF2": 2.14, "HSE06": 2.44}}, "other_structures": {"others_that_r²SCAN+rVV10_relaxed_to_within_0.01_to_0.2_eV_a_cell": 2, "some_with_other_sites_or_bonds (which needn't be the next lowest)": [{"r²SCAN+rVV10_energy_above_this_one_eV_a_cell": 0.16, "added_atoms": "9 F bonded to 2 Al; 3 F bonded to 1 Al. Broken bonds of the surface's own: 1. New ones: 2."}, {"r²SCAN+rVV10_energy_above_this_one_eV_a_cell": 0.2, "added_atoms": "9 F bonded to 2 Al; 3 F bonded to 1 Al. Broken bonds of the surface's own: 0. New ones: 2."}]}, "structure": {"about": "Relaxed in r²SCAN+rVV10, in Cartesian Å, and without its 48 deepest atoms.", "cell": [[10.556, 0.0, 0.0], [-4.685, 8.773, 0.0], [0.0, 0.0, 28.0]], "added": ["F 5.79 2.39 13.65", "F 3.54 6.95 13.47", "F 6.00 8.46 13.34", "F 0.40 2.67 12.54", "F 8.31 0.80 12.47", "F 3.61 3.85 12.43", "F 5.77 4.99 12.40", "F 0.76 8.07 12.38", "F 2.35 6.00 10.89", "F -0.89 4.34 10.85", "F 1.59 0.42 10.68", "F -0.43 7.87 9.92"], "others": ["Al 4.53 8.04 12.74", "Al 5.40 3.17 12.27", "Al 5.28 0.14 10.98", "N 4.79 7.51 10.95", "Al 0.18 2.92 10.92", "N 6.96 3.08 10.92", "N 4.46 1.80 10.89", "Al 7.95 1.52 10.88", "Al 2.98 4.34 10.87", "Al 5.70 5.86 10.84", "N 1.81 3.18 10.06", "N 9.65 1.66 10.06", "Al 8.05 4.41 10.05", "Al 2.82 1.58 10.04", "N 6.91 0.18 10.03", "Al 5.84 8.75 10.02", "Al 3.17 7.35 10.01", "N 7.25 6.02 9.99", "N 4.56 4.60 9.96", "Al 5.48 2.93 9.80", "N 8.47 3.86 8.27", "Al -3.50 6.57 8.27", "N 3.02 0.96 8.26", "N -4.41 8.27 8.25", "N 3.40 6.81 8.24", "Al -1.17 2.21 8.22", "Al 1.52 3.74 8.21", "Al 6.65 0.71 8.19", "Al 4.30 5.14 8.17", "Al -0.78 8.05 8.16", "N 0.67 5.34 8.15", "N 5.77 2.38 8.10", "Al -0.95 5.13 7.38", "Al 1.72 6.56 7.35", "Al 1.36 0.75 7.35", "N 0.47 2.41 7.34", "N -1.88 6.81 7.34", "N 8.30 0.94 7.33", "Al 4.51 8.05 7.33", "N 3.21 3.87 7.33", "N 0.86 8.26 7.32", "Al 6.86 3.69 7.31", "N 5.95 5.35 7.30", "Al 4.08 2.21 7.30"]}, "run_times": ["r²SCAN+rVV10 relaxation of the starting surface in our DFT code, with other functionals' single points (96 atoms): 544 s on 16 vCPUs (Intel Xeon).", "r²SCAN+rVV10 relaxations of a gas in our DFT code, with other functionals' single points, 5 runs (2 to 4 atoms): 56 to 1,851 s each on 8 vCPUs (AMD EPYC).", "relaxations with the treatment undone, on the learned potential PET-MAD-S (1.6): 138 s on 16 vCPUs (AMD EPYC).", "HSE06 single points in our DFT code, from r²SCAN+rVV10's states (96 atoms): 525 s on 32 vCPUs (AMD EPYC 9755).", "basin hopping on the learned potentials PET-MAD-XS and PET-MAD-S (1.6), 3 runs (104 atoms): 2,612 to 3,096 s each on 16 vCPUs (AMD EPYC, Intel Xeon).", "random changes to structures, with no calculation, 2 runs: 7 to 12 s each on 4 vCPUs (AMD EPYC, Intel Xeon).", "relaxations with a learned potential, and not DFT, 5 runs (104 atoms): 1 to 33 s each on one shared H100.", "r²SCAN+rVV10 relaxations of a coverage's candidates in our DFT code, with other functionals' single points, 2 runs (104 atoms): 347 to 3,102 s each on 16 vCPUs (AMD EPYC 9755, Intel Xeon).", "r²SCAN+rVV10 relaxations of the surfaces that products leave behind, in our DFT code, with other functionals' single points (100 atoms): 507 s on 16 vCPUs (Intel Xeon).", "HSE06 single points in our DFT code, from r²SCAN+rVV10's states (104 atoms): 38 s on one H100."]}